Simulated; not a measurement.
{"formula": "ScHfCo", "space_group": "C2/m", "property": "altermagnetism and spin splitting", "method": {"name": "r²SCAN", "program": "dft", "known_error": "Its classing of a given order agreed with a second analysis for all 137 antiferromagnets in our tests, so it is as sure as the calculated order and structure."}, "notes": ["In the calculated order, spins are opposed in all of the Co–Co pairs at 2.73 Å and in none at 3.28 Å. The real crystal's pattern can be another.", "The values leave out spin–orbit coupling.", "The remaining notes are on the crystal's structure and ground state.", "r²SCAN puts the magnetic metals Cr, Fe and Co too low in energy beside many of their compounds, so one that has been made can seem unstable, most of all where that element is among its competing phases.", "r²SCAN can give a metal moments that are too large, or that the real one lacks, and can choose the wrong order."], "values": {"is_altermagnet": false, "largest_spin_moment_within_a_sphere_μB": 0.93}, "structure": {"cell": {"a": 11.308, "b": 3.281, "c": 7.315, "beta": 124.47}, "sites": [["Sc", "4i", 0.0908, 0, 0.3839], ["Hf", "4i", 0.3393, 0, 0.9337], ["Co", "4i", 0.3683, 0, 0.3036]], "relaxed_in": "r²SCAN", "starting_structure": "a calculated one from the Alexandria database"}, "ground_state": {"method": "r²SCAN", "program": "dft", "energy_above_hull_meV_per_atom": 112, "magnetic_order": "antiferromagnetic"}, "notes_on_the_results": {"notes": ["It isn't an altermagnet, since a translation takes one spin's atoms to the other's, which makes the two spins' bands the same at every k-point. None of the orders that were searched is one."]}}